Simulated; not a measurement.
{"formula": "InAl3P4", "space_group": "P-43m", "property": "a dopant's or impurity's charge states, levels and formation energy", "of": {"defect": "Li on In's site"}, "series": ["Guests on In's site in InAl3P4 (P-43m)", "Li on In's site in different crystals"], "results": {"r²SCAN": {"method": {"name": "r²SCAN supercell at one k-point, searched from several starting structures in PBEsol, corrected for its size, and set against HSE06's band edges, with the energies of the states that are stable or nearly so from a larger supercell of 96 atoms", "program": "VASP 6.6.1 for the supercells and the alignment of the band edges, and our DFT code for the host's permittivities, gap in HSE06 and competing phases, with our own scripts for the search, the relaxations and the size correction", "known_error": "As it's run here, against 16 measured levels of s and p elements on a site (12 in Si or Ge), this method was 0.09 eV off on average, or 7% of the gap (34% at worst), where guessing mid-gap is 31% off. That passed our mark. It gave no value for 2 more. The tests of the method as it's run here weren't blind: the calculation, and our rules for which values count, were refined after results on those cases had been seen, though nothing was fitted to them. Localised holes have come out as much as 0.8 eV too deep, which for Zn in Ga₂O₃ was 108% of the measured depth. Formation energies were checked only for 8 interstitial 3d metals in Si, and were 0.43 eV (16%) from measured ones on average, and mostly too low.", "formation_energies": "They are VASP's, all lowered by 0.03 eV, which is our DFT code's difference from it on single points at a charge of −2, each with its own elements. That is because VASP's PAW files here are lighter."}, "values": {"host_band_gap_in_HSE06_eV": 2.4, "stable_charges": [0, -1, -2], "further_charges_may_be_stable": true, "transition_levels": [{"charges": "0/-1", "above_valence_band_eV": null, "below_conduction_band_eV": null}, {"charges": "-1/-2", "rests_on": "the carrier's orbital in the distorted cell without it, which avoids self-interaction", "above_valence_band_eV": 1.04, "below_conduction_band_eV": 1.36, "kind": "hole localised at the defect"}], "formation_energy_with_fermi_level_at_valence_band_top_eV": {"+2": 3.5, "0": null, "-1": 3.19, "-2": 4.23}, "formation_energy_with_fermi_level_in_mid_gap_eV": 1.83, "growth_for_these_energies": {"favours_the_defect": "most", "chemical_potentials_from_elements_at_0_K_eV": {"Li": -1.19, "In": -0.64}, "in_equilibrium_with": ["the phases into which the crystal would decompose, in its place", "solid InP from the Materials Project", "solid LiP₂ (structure by analogy)", "solid AlP from the Materials Project", "solid Li₃AlP₂ from our own calculations"]}, "unpaired_electrons": {"0": 2, "-1": 1, "-2": 0}}, "bader_charges": {"method": "Bader's partition of r²SCAN's density in our DFT code, on VASP's structures and spins, in units of e. They are usually much smaller than formal charges.", "by_the_cell's_charge": {"0": {"guest": 0.86, "atom_that_it_replaces": 0.95, "nearest_neighbours": [{"element": "P", "count": 4, "mean_charge": -1.92, "in_the_perfect_crystal": -1.89}]}, "−2": {"guest": 0.85, "atom_that_it_replaces": 0.95, "nearest_neighbours": [{"element": "P", "count": 4, "mean_charge": -2.16, "in_the_perfect_crystal": -1.89}]}}}, "second_code": {"method": "Our DFT code repeated the stable states in r²SCAN as single points on VASP's structures and spins, with its own PAW files and its own energies of the elements. It then searched each for a lower electronic state, with the spin free and the atoms held. The structures, the band edges, any change in a larger supercell and any hydrogen-like estimate are taken from the first calculation, so those aren't checked. For a localised carrier only the closed shell at its structure was repeated, since its energy is taken from that.", "levels_above_valence_band": {"(−1/−2)": {"VASP_eV": 1.04, "dft_eV": 1.03, "difference_as_percent_of_the_gap": -0.5}}, "formation_energy_from_the_elements_in_mid_gap": {"VASP_eV": 1.31, "dft_eV": 1.28, "difference_as_percent": -2.1}, "search_by_charge": {"0": "It found no state more than 0.05 eV lower.", "−2": "It found no state more than 0.05 eV lower."}}}, "HSE06": {"method": {"name": "HSE06 supercell at one k-point, with the atoms relaxed from where r²SCAN left them after a search in PBEsol, and also from where the other hybrid did, and corrected for its size, with r²SCAN's changes of energy in a larger supercell of 96 atoms", "program": "Our DFT code, after the semilocal runs in VASP 6.6.1, with our own scripts for the search, the relaxations and the size correction", "known_error": "As it's run here, against 18 measured levels of s and p elements on a site (13 in Si or Ge), this method was 0.08 eV off on average, or 9% of the gap (36% at worst), and mostly too high, where guessing mid-gap is 32% off. That passed our mark. The tests of the method as it's run here weren't blind: the calculation, and our rules for which values count, were refined after results on those cases had been seen, though nothing was fitted to them. It usually binds a localised hole less deeply than the study in r²SCAN does."}, "values": {"host_band_gap_eV": 2.4, "stable_charges": [0, -1, -2], "transition_levels": [{"charges": "0/-1", "above_valence_band_eV": 0.45, "below_conduction_band_eV": 1.95}, {"charges": "-1/-2", "above_valence_band_eV": 0.88, "below_conduction_band_eV": 1.53}], "capture_of_a_carrier": {"charge_before": -1, "captures": "electron", "zero_phonon_line_eV": 1.53, "relaxation_energy_eV": 0.41, "mean_phonon_energy_meV": 38, "huang_rhys_factor": 10.8, "classical_barrier_to_nonradiative_capture_eV": 0.76, "emission_peak_if_radiative_eV": 1.12, "emission_width_at_300_K_eV": 0.37}}}, "DD-RSH-CAM": {"method": {"name": "DD-RSH-CAM supercell at one k-point, with the atoms relaxed from where r²SCAN left them after a search in PBEsol, and also from where the other hybrid did, and corrected for its size, with r²SCAN's changes of energy in a larger supercell of 96 atoms", "program": "Our DFT code, after the semilocal runs in VASP 6.6.1, with our own scripts for the search, the relaxations and the size correction", "known_error": "As it's run here, against 16 measured levels of s and p elements on a site (13 in Si or Ge), this method was 0.10 eV off on average, or 10% of the gap (42% at worst), and mostly too high, where guessing mid-gap is 31% off. That passed our mark. It gave no value for 2 more. The tests of the method as it's run here weren't blind: the calculation, and our rules for which values count, were refined after results on those cases had been seen, though nothing was fitted to them. Localised holes have come out over 1 eV too deep, which for Li in MgO is over 150% of the measured depth."}, "values": {"host_band_gap_eV": 2.55, "stable_charges": [0, -1, -2], "further_charges_may_be_stable": true, "transition_levels": [{"charges": "0/-1", "above_valence_band_eV": 0.56, "below_conduction_band_eV": 1.99}, {"charges": "-1/-2", "above_valence_band_eV": 0.98, "below_conduction_band_eV": 1.56}], "capture_of_a_carrier": {"charge_before": -1, "captures": "electron", "zero_phonon_line_eV": 1.56, "relaxation_energy_eV": 0.43, "mean_phonon_energy_meV": 38, "huang_rhys_factor": 11.4, "classical_barrier_to_nonradiative_capture_eV": 0.75, "emission_peak_if_radiative_eV": 1.13, "emission_width_at_300_K_eV": 0.38}}}}, "agreement": "The functionals r²SCAN, HSE06 and DD-RSH-CAM agree that this defect can turn negative (an acceptor level), and that it is stable at a charge of 0, −1 and −2. A level counts here however deep it is, and needn't dope the crystal. Further charges may be stable in r²SCAN and DD-RSH-CAM. Of the levels that can be compared, (−1/−2) differs most: r²SCAN, HSE06 and DD-RSH-CAM put it 43%, 37% and 38% of the way up their gaps, and differ by 6% of the gap. Levels that aren't settled in r²SCAN are left out of this comparison, and may differ more. These results aren't independent: the hybrids start from r²SCAN's structures and spins, or from each other's, and try no other charge, and r²SCAN takes HSE06's band edges.", "formation_energy_from_the_elements_in_mid_gap": {"about": "The guest comes from its element at 0 K, and any atom that it replaces returns to its own, so no compound limits their chemical potentials. The Fermi level is in the middle of HSE06's gap, and each method has its own lowest charge there. The elements have r²SCAN's structures and magnetic orders in each method, but for weak moments and moves worth under 0.05 eV, and any change that r²SCAN found in a larger supercell is added in each. Unless it's noted otherwise, the r²SCAN and rev-vdW-DF2 values are VASP's, shifted by our DFT code's difference from it on single points in r²SCAN. The HSE06 value comes from the same code and supercells as its levels, with no dispersion forces. The rev-vdW-DF2 value comes from single points in VASP on r²SCAN's structures and spins, at each charge within 0.5 eV of the lowest in r²SCAN. HSE06's and rev-vdW-DF2's formation energies haven't been checked against measurements.", "r²SCAN": {"program": "VASP, shifted towards our DFT code", "charge": -2, "energy_eV": 1.28}, "HSE06": {"program": "our DFT code", "charge": -2, "energy_eV": 1.27, "by_charge_with_fermi_level_at_valence_band_top_eV": {"0": 2.35, "−1": 2.79, "−2": 3.67}}, "rev-vdW-DF2": {"program": "VASP, shifted towards our DFT code", "charge": -2, "energy_eV": 0.82}, "agreement": {"on_the_sign": "they agree", "spread_eV": 0.46, "spread_as_percent_of_the_mean_size": 41}}, "explaining_quantities": {"about": "These are for the first supercell, and the charges that came out stable, except those whose energy is only an estimate. Each functional relaxes from the last one's structure, and stops once it's predicted to gain under 8 meV more (16 in r²SCAN, after its first step), so distances may be a few hundredths of an Å off its own minimum, or still the last one's. One k-point can split bonds that should be equal, by as much as 6% for a soft centre in a narrow gap, and so a splitting of that size doesn't show a real distortion. A guest's move off its site may be false too. Orbitals are Kohn–Sham ones at the supercell's one k-point, which misses the band edges, and count from that functional's own valence-band top with no correction for the cell's charge, so they aren't transition levels. The nearest atoms needn't all be bonded.", "host_band_edges_on_r²SCAN's_structure_with_the_mean_potentials_aligned": {"r²SCAN": {"valence_band_top_eV": 0.0, "conduction_band_bottom_eV": 2.06}, "HSE06": {"valence_band_top_eV": -0.28, "conduction_band_bottom_eV": 2.12}}, "host_static_permittivity_in_r²SCAN_principal_values": [10.2, 10.2, 10.2], "r²SCAN": {"moments_and_shares": "within VASP's atomic spheres", "nearest_atoms_of_the_replaced_atom_Å": {"P": [2.52, 2.52, 2.52, 2.52]}, "by_charge": {"0": {"is_settled": false, "nearest_atoms_Å": {"P": [2.39, 2.43, 2.56, 2.57]}, "guest_off_its_site_Å": 0.06, "largest_move_of_a_host_atom_Å": 0.11, "the_cell's_moment_μB": 2, "moment_on_the_guest_μB": 0.04, "highest_filled_orbital": {"eV": -0.09, "percent_on_the_guest": 6}, "lowest_empty_orbital": {"eV": 0.25, "percent_on_the_guest": 5}}, "-1": {"nearest_atoms_Å": {"P": [2.38, 2.38, 2.39, 2.71]}, "guest_off_its_site_Å": 0.1, "largest_move_of_a_host_atom_Å": 0.11, "percent_of_the_trapped_carrier_on_the_guest": 4}, "-2": {"nearest_atoms_Å": {"P": [2.4, 2.4, 2.4, 2.4]}, "guest_off_its_site_Å": 0.0, "largest_move_of_a_host_atom_Å": 0.12, "the_cell's_moment_μB": 0, "highest_filled_orbital": {"eV": 0.14, "percent_on_the_guest": 6}, "lowest_empty_orbital": {"eV": 2.58, "percent_on_the_guest": 0}}}}, "HSE06": {"moments_and_shares": "Hirshfeld's and Voronoi's, in our DFT code", "nearest_atoms_of_the_replaced_atom_Å": {"P": [2.52, 2.52, 2.52, 2.52]}, "by_charge": {"0": {"nearest_atoms_Å": {"P": [2.38, 2.4, 2.63, 2.65]}, "guest_off_its_site_Å": 0.03, "largest_move_of_a_host_atom_Å": 0.16, "the_cell's_moment_μB": 2, "moment_on_the_guest_μB": 0.09, "highest_filled_orbital": {"eV": -0.2, "percent_on_the_guest": 8}, "lowest_empty_orbital": {"eV": 0.77, "percent_on_the_guest": 9}}, "-1": {"nearest_atoms_Å": {"P": [2.37, 2.38, 2.39, 2.7]}, "guest_off_its_site_Å": 0.05, "largest_move_of_a_host_atom_Å": 0.13, "the_cell's_moment_μB": 1, "moment_on_the_guest_μB": 0.04, "highest_filled_orbital": {"eV": -0.06, "percent_on_the_guest": 8}, "lowest_empty_orbital": {"eV": 0.85, "percent_on_the_guest": 8}}, "-2": {"nearest_atoms_Å": {"P": [2.4, 2.4, 2.4, 2.4]}, "guest_off_its_site_Å": 0.0, "largest_move_of_a_host_atom_Å": 0.12, "the_cell's_moment_μB": 0, "highest_filled_orbital": {"eV": 0.05, "percent_on_the_guest": 8}, "lowest_empty_orbital": {"eV": 2.95, "percent_on_the_guest": 1}}}}, "DD-RSH-CAM": {"moments_and_shares": "Hirshfeld's and Voronoi's, in our DFT code", "nearest_atoms_of_the_replaced_atom_Å": {"P": [2.52, 2.52, 2.52, 2.52]}, "by_charge": {"+1": {"is_settled": false, "nearest_atoms_Å": {"P": [2.54, 2.54, 2.55, 2.55]}, "guest_off_its_site_Å": 0.08, "largest_move_of_a_host_atom_Å": 0.09, "the_cell's_moment_μB": 3, "moment_on_the_guest_μB": 0.14, "highest_filled_orbital": {"eV": -0.48, "percent_on_the_guest": 1}, "lowest_empty_orbital": {"eV": 0.66, "percent_on_the_guest": 9}}, "0": {"nearest_atoms_Å": {"P": [2.37, 2.39, 2.62, 2.64]}, "guest_off_its_site_Å": 0.04, "largest_move_of_a_host_atom_Å": 0.17, "the_cell's_moment_μB": 2, "moment_on_the_guest_μB": 0.09, "highest_filled_orbital": {"eV": -0.2, "percent_on_the_guest": 8}, "lowest_empty_orbital": {"eV": 0.96, "percent_on_the_guest": 10}}, "-1": {"nearest_atoms_Å": {"P": [2.37, 2.37, 2.38, 2.69]}, "guest_off_its_site_Å": 0.05, "largest_move_of_a_host_atom_Å": 0.14, "the_cell's_moment_μB": 1, "moment_on_the_guest_μB": 0.04, "highest_filled_orbital": {"eV": -0.06, "percent_on_the_guest": 8}, "lowest_empty_orbital": {"eV": 1.07, "percent_on_the_guest": 8}}, "-2": {"nearest_atoms_Å": {"P": [2.4, 2.4, 2.4, 2.4]}, "guest_off_its_site_Å": 0.0, "largest_move_of_a_host_atom_Å": 0.12, "the_cell's_moment_μB": 0, "highest_filled_orbital": {"eV": 0.06, "percent_on_the_guest": 8}, "lowest_empty_orbital": {"eV": 3.11, "percent_on_the_guest": 1}}}}}, "structure": {"host": {"relaxed_in": "r²SCAN", "relaxed_by": "our DFT code", "cell": {"a": 5.579}, "sites": [["In", "1a", 0, 0, 0], ["Al", "3c", 0, 0.5, 0.5], ["P", "4e", 0.261, 0.261, 0.261]], "starting_structure": "an ordered model of a disordered alloy, made by putting other elements into a structure from the Materials Project or the Crystallography Open Database and relaxing it with the learned potential PET-OMat"}, "defect_in_r²SCAN": {"supercell_vectors_Å": [[-5.579, -5.579, 5.579], [-5.579, 5.579, 5.579], [-5.579, 0.0, -11.159]], "the_16_nearest_atoms_from_the_guest_by_charge_Å": {"0, not settled": [["P", 1.44, -1.31, -1.38], ["P", -1.45, -1.32, 1.45], ["P", -1.48, 1.52, -1.43], ["P", 1.47, 1.51, 1.48], ["Al", 0.03, -2.68, -2.71], ["Al", 0.0, -2.69, 2.76], ["Al", -2.76, -2.7, 0.04], ["Al", 2.77, -2.69, 0.0], ["Al", -2.78, 0.02, -2.76], ["Al", 2.78, 0.04, -2.76], ["Al", 0.04, 2.82, -2.75], ["Al", -2.78, 0.06, 2.81], ["Al", 2.79, 0.02, 2.79], ["Al", -0.03, 2.82, 2.79], ["Al", 2.79, 2.83, -0.02], ["Al", -2.79, 2.84, 0.06]], "-1": [["P", -1.33, -1.46, 1.33], ["P", -1.32, 1.34, -1.47], ["P", 1.49, 1.33, 1.32], ["P", 1.57, -1.55, -1.56], ["Al", -2.67, 2.69, -0.1], ["Al", 0.11, 2.69, 2.68], ["Al", -2.69, -0.1, 2.69], ["Al", 0.02, -2.8, 2.7], ["Al", -2.71, -2.79, -0.01], ["Al", -2.69, 0.0, -2.82], ["Al", 0.03, 2.71, -2.81], ["Al", 2.82, 0.0, 2.71], ["Al", 2.82, 2.71, -0.03], ["Al", 0.03, -2.84, -2.85], ["Al", 2.87, -2.85, -0.03], ["Al", 2.87, -0.02, -2.86]], "-2": [["P", 1.39, 1.39, 1.39], ["P", -1.38, -1.4, 1.38], ["P", -1.39, 1.39, -1.39], ["P", 1.38, -1.4, -1.39], ["Al", 0.03, 2.74, 2.74], ["Al", -2.74, 2.74, -0.03], ["Al", -0.03, 2.74, -2.74], ["Al", 2.74, 2.74, 0.03], ["Al", 2.74, 0.04, 2.74], ["Al", -2.74, 0.04, -2.74], ["Al", -2.74, -0.05, 2.75], ["Al", 2.74, -0.05, -2.75], ["Al", 2.74, -2.76, -0.05], ["Al", -2.74, -2.76, 0.05], ["Al", -0.05, -2.76, 2.75], ["Al", 0.05, -2.76, -2.75]]}}}, "notes": {"on all the methods": ["Charges from +4 to −2 were calculated, in a supercell of 48 atoms whose images lie 9.7 Å apart. There, at one mean-value k-point, away from Γ, VASP relaxed 63 defect structures with PBEsol, and then, with r²SCAN, the best at each charge that the defect held. A relaxation stops, often at its first step in the second functional, once it is predicted to gain under 4 meV more in the first or 8 meV in the second (16 after its first step), and that gain is counted. One that runs out of steps may have up to 50 meV left. The size correction (after Kumagai and Oba) uses a static permittivity of 10.2. Of the structures in PBEsol, 32 began from random distortions, at charges of +1, 0, −1 and −2. Where PBEsol left other forms near the best there, the lowest few were relaxed in r²SCAN too. Last, six in PBEsol began from the best structure of a nearby charge. That stage found no clearly lower state that is counted.", "Only the nearest neighbours are listed, so longer bonds may be left out.", "Every value leaves out spin–orbit coupling, which in r²SCAN narrows the host's gap by 0.04 eV (2%).", "The host was relaxed with its symmetry kept. On a coarser k-mesh that both codes took, VASP's gap with the supercell's PAW files differs from our DFT code's in HSE06 by +0.001 eV (+0.1%), and in DD-RSH-CAM by +0.004 eV (+0.1%).", "DD-RSH-CAM's share of exact exchange comes from the electronic permittivity in r²SCAN, and wasn't made self-consistent. Fitted to the screening in the random-phase approximation on r²SCAN's bands, its inverse range is 1.23 Å⁻¹.", "The search can still miss a lower structure. In 91 settled defects of a random sample, twelve further random starting structures at each charge that they held lowered the least energy at some Fermi level by over 0.1 eV in 11, in r²SCAN's first supercell. The median of those falls was 0.4 eV (17% of the gap), and the largest 1.9 eV. Counting unstable charges too, 27 of 424 states fell by over 0.1 eV. This record's values include no such further random structures.", "To scale any error here, 0.1 eV is 4.2% of this crystal's gap in HSE06. The tests and other runs of ours that the methods' notes cite mostly used earlier builds of the programs."], "on r²SCAN": ["Aligned by the mean electrostatic potential, HSE06's valence-band top lies 0.28 eV below r²SCAN's, and its conduction-band bottom 0.06 eV above r²SCAN's, whose gap is 2.06 eV with the supercell's settings. Unless it is said below, a deep level stays put while those edges move, so its depth changes by that edge's shift.", "With r²SCAN, VASP also relaxed the states that are stable or nearly so in a larger supercell, of 96 atoms whose images lie 13.7 Å apart, and corrected them likewise. That changed their energies by −0.18 eV at +1, −0.13 eV at 0, −0.12 eV at −1, −0.08 eV at −1 with the hole trapped and −0.03 eV at −2. The results include those changes, while the structures and the relaxation that follows a capture are the first cell's. Any other charge takes the change of the nearest one that was repeated without a trapped carrier. Counting from the valence-band top, the first cell alone gave (0/−1) unsettled at 0.46 eV; (−1/−2) at 0.99 eV.", "Where one more hole or electron leaves the structure and the other spins much as they were, the number of such carriers that are taken to move with their band edge grows by at most one, and beyond the stable charges it doesn't fall. ", "The level (0/−1) isn't settled, since if the localised hole comes out too deep, it comes out too near the valence band. The crossing (0/−2) doesn't depend on that, and lies 0.78 eV above the valence-band top. At the level (−1/−2) the hole is localised on a single P (one with 3 Al and 1 Li neighbours). Its energy is taken from the orbital that it empties, in the distorted cell with that orbital filled, since r²SCAN would spread it out, and moves with the valence-band top from r²SCAN to HSE06. It isn't clear whether one of its orbitals shifts with a band edge from r²SCAN to HSE06, which leaves its donor level unsettled.", "At a charge of −2, it has 4 P at 2.40 Å, where In had 4 P at 2.52 Å. At a charge of 0, with two unpaired electrons and 48% of the atoms' spin on two P, it has 4 P at 2.39 to 2.57 Å, where In had 4 P at 2.52 Å. At a charge of −1 the defect has the localised hole. 55% of its orbital is on one P. The P's 3 bonds to Al, of 2.35 Å, lengthen by 0.05 Å, and its bond to Li, of 2.40 Å, lengthens by 0.30 Å. The P moves 0.22 Å relative to those neighbours.", "These energies put the crystal 12 meV per atom above its competing phases of other formulas, which is within the functional's error, so it is taken as level with them, which narrows the chemical potentials' range or fixes them.", "The following capture's numbers are only for information, and aren't settled, since the carrier is loosely trapped, and in an earlier test in GaN such a one's emission came out 0.8 eV too low, or 23% of its gap. At a charge of −1 the defect can capture an electron from the conduction-band bottom, which frees 1.36 eV. The atoms then move, by 1.7 amu^½ Å in mass-weighted distance, and give 0.36 eV to phonons, so the emission peaks at 1.00 eV. Of that relaxation, 0.07 eV is the correction for the cell's size, mostly for the ions' polarisation beyond it. The motion and its forces are only those within the cell. By the forces that set off that motion, the phonons' mean energy is 39 meV, and so the Huang–Rhys factor is 9.2. That makes the band 0.28 eV wide at half its height in the cold, and 0.35 eV at 300 K. The two states' parabolas cross 0.71 eV up, which is the classical barrier to capture without light. Any error in HSE06's gap passes into these energies.", "These numbers aren't settled, and are only for information. With the Fermi level at the valence-band top, the formation energy came out at 2.83 eV at a charge of +1 and 2.68 eV at 0. Counted from the valence-band top, the runs put the level (0/−1) at 0.51 eV.", "With the Fermi level at the valence-band top, the formation energy is 6.57 eV at a charge of +4 and 3.94 eV at +3. By these runs those charges are never stable, and in a larger cell the defect may not keep them.", "With the Fermi level less than 0.29 eV below the conduction-band bottom its energy is below zero, so it would form until it had pushed the Fermi level back.", "At a charge of +2, where it isn't stable, the last carriers may be the band's own, which only so small a cell holds near the defect. In GaN, two holes that spread as far over their neighbours as this one still came out about 0.2 eV too deep, or 6% of its gap, in the larger supercell. HSE06 often makes so wide a gap too narrow, by a few tenths of an eV or, in the widest, by over 2 eV, so levels may lie further from one edge or both than is given, and one just inside the true gap may be missed. The edges' error also passes into the formation energies of charged states, and of those with a shallow or localised carrier.", "The chemical potentials rest on energies at 0 K in r²SCAN, by our DFT code, of the elements, the host and any competing phases, each relaxed within its symmetry and searched for lower magnetic states in small cells. Those phases were picked from lists of known and predicted crystals by earlier calculations and learned potentials' estimates, so one may have been missed. Unmeasured cells that seem to be only the host with a little of the guest weren't counted.", "The potentials depend on a compound of which our lists have no measured structure. If it isn't really so stable, the defect would usually cost less."], "on HSE06": ["Our DFT code then relaxed the perfect cell and ten of the defect's structures in HSE06, on the same lattice. The perfect cell's atoms moved by up to 0.01 Å, which gained 0.00 eV, and the defect's structures were given the same moves beforehand. The valence-band top and the gap of 2.40 eV are HSE06's by our DFT code for the crystal's own cell, whose atoms were relaxed likewise, but on a k-mesh and with its symmetry kept. That hardly changed the gap.", "At each structure's end our DFT code searched for a lower electronic state, with the net spin free. The atoms were held in that search, so it can miss a state that is lower only once they have moved. For the states that count it found none more than 0.03 eV lower.", "At a charge of +2 the defect was also relaxed from the structure and spin that it has in DD-RSH-CAM, which gave no clearly lower state that it holds tightly.", "With r²SCAN, VASP also relaxed the states that are stable or nearly so in a larger supercell, of 96 atoms whose images lie 13.7 Å apart, and corrected them likewise. That changed their energies by −0.18 eV at +1, −0.13 eV at 0, −0.08 eV at −1 and −0.03 eV at −2. HSE06 wasn't run in that cell, and its energies at those charges are given the same changes. Any other charge takes the change of the nearest one that was repeated without a trapped carrier. Where its own hole is spread and not trapped, that state takes the change of the one without it.", "As the Fermi level rises through the gap, the defect's charge goes from 0 to −1, then −2. (0/−1) lies 0.45 eV above the valence-band top and 1.95 eV below the conduction-band bottom. (−1/−2) lies 0.88 eV above the valence-band top and 1.53 eV below the conduction-band bottom. No positive state was found to be stable in the gap (though +1 misses by under 0.01 eV).", "Counting from the valence-band top, the study from r²SCAN's energies, in the same gap, has (0/−1) unsettled at 0.51 eV; (−1/−2) at 1.04 eV. That study's energy at a charge of −1 isn't plain r²SCAN's, whose self-interaction tends to spread a carrier. The trapped hole's energy is taken from its orbital, as calculated in the same structure without that carrier.", "At a charge of −2, it has 4 P at 2.40 Å, where In had 4 P at 2.52 Å. At a charge of −1, with one unpaired electron and 57% of the atoms' spin on one P, it has 4 P at 2.37 to 2.70 Å, where In had 4 P at 2.52 Å. At a charge of 0, with two unpaired electrons and 57% of the atoms' spin on two P, it has 4 P at 2.38 to 2.65 Å, where In had 4 P at 2.52 Å.", "The defect's own relaxation in HSE06 gained 0.01 eV at +3, 0.09 eV at +2, 0.01 eV at +1, 0.05 eV at 0, 0.13 eV at −1 and 0.01 eV at −2. With self-interaction taken out, the study in r²SCAN traps a hole 1.04 eV from the valence-band top, at a charge of −1. Methods can differ by half an eV or more on such a carrier, even on one structure.", "At a charge of −1 the defect can capture an electron from the conduction-band bottom, which frees 1.53 eV. The atoms then move, by 2.0 amu^½ Å in mass-weighted distance, and give 0.41 eV to phonons, so the emission peaks at 1.12 eV. Of that relaxation, 0.07 eV is the correction for the cell's size, mostly for the ions' polarisation beyond it. The motion and its forces are only those within the cell. By the forces that set off that motion, the phonons' mean energy is 38 meV, and so the Huang–Rhys factor is 11. That makes the band 0.29 eV wide at half its height in the cold, and 0.37 eV at 300 K. The two states' parabolas cross 0.76 eV up, which is the classical barrier to capture without light. Any error in HSE06's gap passes into these energies. Stiff modes rule the phonons' mean energy, so the Huang–Rhys factor is a lower bound. This hybrid's light, as it's calculated here, wasn't checked against measurement.", "These further numbers aren't settled. A state at a charge of +4 isn't counted, since in the hybrid even the atoms far from the defect moved a long way. If it is counted, then by HSE06's own states, at +4, +3, +2, +1, 0, −1 and −2, the uncounted state at a charge of +4 misses being stable by 1.36 eV.", "HSE06 often makes so wide a gap too narrow, by a few tenths of an eV or, in the widest, by over 2 eV, so levels may lie further from one edge or both than is given, and one just inside the true gap may be missed.", "The search can miss holes that are trapped on separate anions, and the hybrid was given a further start for them only where its notes say so, on one choice of atoms. So a state with several holes may lie lower than any here, by some tenths of an eV or more, which would move or add levels on the valence band's side."], "on DD-RSH-CAM": ["Our DFT code then relaxed the perfect cell and ten of the defect's structures in DD-RSH-CAM, on the same lattice. The perfect cell's atoms hardly moved. The valence-band top and the gap of 2.55 eV are DD-RSH-CAM's by our DFT code for the crystal's own cell, whose atoms were relaxed likewise, but on a k-mesh and with its symmetry kept. That hardly changed the gap. DD-RSH-CAM's share of exact exchange falls from 100% at short range to 13% at long range, which is the inverse of the crystal's electronic permittivity, and is half way between at 0.4 Å.", "A charge of +1 isn't counted, since its last carriers may belong to the host, and stay near the defect only in so small a cell. But it may be a real state of the defect.", "At each structure's end our DFT code searched for a lower electronic state, with the net spin free. The atoms were held in that search, so it can miss a state that is lower only once they have moved. For the states that count it found none more than 0.03 eV lower.", "At a charge of +2 the defect was also relaxed from the structure and spin that it has in HSE06, which gave no clearly lower state that it holds tightly.", "With r²SCAN, VASP also relaxed the states that are stable or nearly so in a larger supercell, of 96 atoms whose images lie 13.7 Å apart, and corrected them likewise. That changed their energies by −0.18 eV at +1, −0.13 eV at 0, −0.08 eV at −1 and −0.03 eV at −2. DD-RSH-CAM wasn't run in that cell, and its energies at those charges are given the same changes. Any other charge takes the change of the nearest one that was repeated without a trapped carrier. Where its own hole is spread and not trapped, that state takes the change of the one without it.", "As the Fermi level rises through the gap, the defect's charge seems to go from +1 to 0, then −1, then −2. (+1/0) isn't settled, and came out 0.12 eV above the valence-band top and 2.43 eV below the conduction-band bottom. (0/−1) lies 0.56 eV above the valence-band top and 1.99 eV below the conduction-band bottom. (−1/−2) lies 0.98 eV above the valence-band top and 1.56 eV below the conduction-band bottom.", "Counting from the valence-band top, the study from r²SCAN's energies, in HSE06's gap of 2.4 eV, has (0/−1) unsettled at 0.51 eV; (−1/−2) at 1.04 eV. That puts (−1/−2) 1.36 eV below HSE06's conduction-band bottom. That study's energy at a charge of −1 isn't plain r²SCAN's, whose self-interaction tends to spread a carrier. The trapped hole's energy is taken from its orbital, as calculated in the same structure without that carrier.", "At a charge of −2, it has 4 P at 2.40 Å, where In had 4 P at 2.52 Å. At a charge of −1, with one unpaired electron and 57% of the atoms' spin on one P, it has 4 P at 2.37 to 2.69 Å, where In had 4 P at 2.52 Å. At a charge of 0, with two unpaired electrons and 56% of the atoms' spin on two P, it has 4 P at 2.37 to 2.64 Å, where In had 4 P at 2.52 Å. At a charge of +1, with three unpaired electrons and 62% of the atoms' spin on four P, it has 4 P at 2.54 Å, where In had 4 P at 2.52 Å.", "The defect's own relaxation in DD-RSH-CAM gained 0.70 eV at +4, 0.01 eV at +3, 0.02 eV at +2, 0.00 eV at +1, 0.04 eV at 0, 0.12 eV at −1 and 0.00 eV at −2. With self-interaction taken out, the study in r²SCAN traps a hole 1.04 eV from the valence-band top, at a charge of −1. Methods can differ by half an eV or more on such a carrier, even on one structure.", "At a charge of −1 the defect can capture an electron from the conduction-band bottom, which frees 1.56 eV. The atoms then move, by 2.0 amu^½ Å in mass-weighted distance, and give 0.43 eV to phonons, so the emission peaks at 1.13 eV. Of that relaxation, 0.07 eV is the correction for the cell's size, mostly for the ions' polarisation beyond it. The motion and its forces are only those within the cell. By the forces that set off that motion, the phonons' mean energy is 38 meV, and so the Huang–Rhys factor is 11. That makes the band 0.30 eV wide at half its height in the cold, and 0.38 eV at 300 K. The two states' parabolas cross 0.75 eV up, which is the classical barrier to capture without light. Any error in DD-RSH-CAM's gap passes into these energies. Stiff modes rule the phonons' mean energy, so the Huang–Rhys factor is a lower bound. This hybrid's light, as it's calculated here, wasn't checked against measurement.", "The search can miss holes that are trapped on separate anions, and the hybrid was given a further start for them only where its notes say so, on one choice of atoms. So a state with several holes may lie lower than any here, by some tenths of an eV or more, which would move or add levels on the valence band's side."]}, "run_times": ["HSE06 single point, with a search for lower states, in our DFT code, 2 runs (48 atoms): 34 to 54 s each on 8 vCPUs (AMD EPYC).", "HSE06 relaxation, with a search for lower states, in our DFT code, 11 runs (48 atoms): 34 to 735 s each on 8 vCPUs (AMD EPYC, Intel Xeon).", "HSE06 band edges of the host in our DFT code, 2 runs (8 atoms): 5 to 9 s each on 16 vCPUs (AMD EPYC).", "HSE06 relaxation of the host's own cell in our DFT code (8 atoms): 13 s on 8 vCPUs (AMD EPYC).", "DD-RSH-CAM single point, with a search for lower states, in our DFT code, 2 runs (48 atoms): 36 to 67 s each on 8 vCPUs (AMD EPYC).", "DD-RSH-CAM relaxation, with a search for lower states, in our DFT code, 12 runs (48 atoms): 33 to 723 s each on 8 vCPUs (AMD EPYC, Intel Xeon).", "DD-RSH-CAM band edges of the host in our DFT code, 2 runs (8 atoms): 6 to 10 s each on 16 vCPUs (AMD EPYC).", "DD-RSH-CAM relaxation of the host's own cell in our DFT code (8 atoms): 36 s on 8 vCPUs (Intel Xeon).", "HSE06 single point of a reference in our DFT code, 2 runs (1 atoms): 7 to 15 s each on 8 vCPUs (AMD EPYC).", "r²SCAN single point, with a search for lower states, in our DFT code, 4 runs (48 atoms): 22 to 100 s each on 8 vCPUs (AMD EPYC, Intel Xeon).", "r²SCAN single point of a reference in our DFT code, 2 runs (1 atoms): 4 s each on 8 vCPUs (AMD EPYC)."]}